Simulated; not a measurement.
{"formula": "YSc2N", "space_group": "R-3m", "property": "altermagnetism and spin splitting", "method": {"name": "r²SCAN", "program": "dft", "known_error": "Its classing of a given order agreed with a second analysis for all 137 antiferromagnets in our tests, so it is as sure as the calculated order and structure."}, "notes": ["These values belong to the calculated collinear order, which may well not be the real one, and another order would have others.", "The remaining notes are on the crystal's structure and ground state.", "r²SCAN can give a metal moments that are too large, or that the real one lacks, and can choose the wrong order."], "values": {"is_altermagnet": false, "largest_spin_moment_within_a_sphere_μB": 0.28}, "structure": {"cell": {"a": 3.287, "c": 25.457}, "sites": [["Y", "3a", 0, 0, 0], ["Sc", "6c", 0, 0, 0.2142], ["N", "3b", 0, 0, 0.5]], "relaxed_in": "r²SCAN", "starting_structure": "a calculated one from the Alexandria database"}, "ground_state": {"method": "r²SCAN", "program": "dft", "energy_above_hull_meV_per_atom": 127, "magnetic_order": "antiferromagnetic"}, "notes_on_the_results": {"notes": ["In the calculated order, spins are parallel out to 6.57 Å, and opposed in 1/3 of the Y–Y pairs at 8.70 Å and in all at 9.30 Å. The real crystal's pattern can be another.", "It isn't an altermagnet, since a translation takes one spin's atoms to the other's, which makes the two spins' bands the same at every k-point. None of the orders that were searched is one."]}}